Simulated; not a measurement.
{"formula": "CdTe", "space_group": "P4_2/mnm", "property": "band gap", "method": {"name": "HSE06, without phonons or spin–orbit coupling, but for the values that name the coupling", "program": "dft", "known_error": "In our tests on 150 semiconductors to which it gave 1 to 4 eV, HSE06 missed the measured gap by 0.3 eV on average, and was up to about 1 eV too narrow in ionic ones."}, "notes": ["The change that spin–orbit coupling makes to the gap is from HSE06 made self-consistent with it.", "In our tests on 16 gaps under 4 eV, HSE06 with the coupling was 0.2 eV narrower than measured on average, and it can be 1 eV narrower in an ionic crystal."], "structure": {"cell": {"a": 7.908, "c": 4.658}, "sites": [["Cd", "4f", 0.1742, 0.1742, 0], ["Te", "4g", 0.1871, 0.8129, 0]], "relaxed_in": "r²SCAN+rVV10", "starting_structure": "a calculated one from the Alexandria database"}, "values": {"band_gap_eV": 1.69, "gap_type": "direct", "valence_top_at": "Γ", "conduction_bottom_at": "Γ", "least_direct_gap_eV": 1.69, "band_gap_with_spin_orbit_eV": 1.39, "least_direct_gap_with_spin_orbit_eV": 1.39}, "measured": ["Measured on CdTe (F-43m): band gap 1.56 eV (0 K).", "Measured on CdTe (zinc blende, F-43m): band gap 1.5 eV.", "Measured on CdTe (zincblende, F-43m): band gap 1.49 eV (298 K, direct).", "Measured on CdTe (cubic, F-43m): band gap 1.45 eV.", "Measured on CdTe (phase not stated): band gap 1.44 eV (298 K, one of two phases listed, phase not identified).", "Measured on CdTe (zincblende, F-43m): band gap 1.4 eV."], "ground_state": {"method": "r²SCAN+rVV10", "program": "dft", "energy_above_hull_meV_per_atom": 55, "band_gap_eV": 1.31, "band_gap_with_spin_orbit_eV": 1.05, "magnetic_order": "none"}, "notes_on_the_results": {"notes": ["The remaining notes are on the crystal's structure and ground state.", "The crystal lies 55 meV per atom above another structure of this formula, a measured one (COD 9008840) in space group F-43m."]}, "run_times": {"this_property": ["HSE06 single point with band energies (8 atoms, 54 k-points, bands at 1 k-point): 16 s on 16 vCPUs (AMD EPYC).", "HSE06 single point (8 atoms, 16 k-points): 9 s on 16 vCPUs (AMD EPYC).", "HSE06+SOC single point (8 atoms, 16 k-points): 38 s on 16 vCPUs (AMD EPYC).", "Together these used 17 vCPU-minutes."]}}